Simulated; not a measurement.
{"material": "amorphous SiO₂/largely crystalline HfO₂ with an oxide layer of 75% Ta and 25% Mo", "family": "dipole layers between amorphous silica and largely crystalline hafnia", "design": {"dopant": "Mo", "codopant": "Ta", "share": 75}, "added_cations_1e14_per_cm2": {"Mo": 1.81, "Ta": 5.44}, "method": "Learned potentials made this structure. NEP89 quenched the two films, and PET-MAD relaxed them, and then, with every mass set to 25 u, melted the middle of the stack at 5000 K, held it at 3200 K for 4.5 ps, cooled it to 1400 K in 9 ps and then to 100 K, and relaxed it. r²SCAN at 500 eV (PAW, Γ point, dipole correction) then relaxed it for up to 12 steps, towards 0.12 eV/Å. Atoms tagged 0 stayed where the potentials put them, and those tagged 2 moved as one body. The undoped stacks' and crystalline oxides' values were calculated beforehand in the DFT code, with the same PAW files. A threshold shift is the vacuum step of a blank, which is the same stack with a layer of HfO₂, less this stack's.", "check_against_measurements": "This method missed its check: for six elements, differences between mean shifts were 0.32 V off, where 0.25 was allowed and predicting no change gives 0.44. That supports a large change's direction, and not its size. The other quantities are unchecked. No measured shift was compared for Mo.", "limits": "There is no silicon channel, gate metal or fixed charge, and the layer was put at the interface by hand. The potentials have no explicit long-range electrostatics. PET-MAD's energies favour large dipoles more than r²SCAN's do, so it probably exaggerates differences between layers. The slab's free faces can set its gap. The melt's height is fixed by an assumed volume for each oxide, which the added thickness mostly repeats.", "note": "This is one small glass. Its step scatters from glass to glass by 0.6 to 1.2 V, depending on the layer, so only the mean of many is a prediction. A state's shares are as the DFT code divides it among the atoms, and another division would give other shares.", "zero_of_the_shifts": "The blank only adds HfO₂ to HfO₂, which should shift nothing, yet its vacuum step lies 0.26 ± 0.05 V from that of the stack with no layer, for an unknown cause. So the zero of these shifts is unsure by about that much, and those from the blank were mostly more negative than the measured ones.", "threshold_shift_of_all_cells_V": {"mean": -0.332, "standard_error": 0.071, "cells": 123, "mean_from_the_stack_with_no_layer": -0.061}, "r2SCAN": {"vacuum_step_hafnia_less_silica_eV": -0.774, "slab_gap_eV": 2.965, "highest_filled_state_shares": {"O": 0.94, "Si": 0.0, "Hf": 0.06, "Ta": 0.0, "Mo": 0.0}, "lowest_empty_state_shares": {"O": 0.37, "Si": 0.0, "Hf": 0.06, "Ta": 0.03, "Mo": 0.54}, "threshold_shift_V": -0.819, "largest_force_left_eV_per_angstrom": 0.061, "dopants": {"Mo": {"effective_coordination_number": 3.96, "oxygen_bond_angstrom": 1.796, "share_of_its_oxygens_on_Si": 0.0, "share_of_its_oxygens_on_Hf": 0.56}, "Ta": {"effective_coordination_number": 5.22, "oxygen_bond_angstrom": 1.952, "share_of_its_oxygens_on_Si": 0.11, "share_of_its_oxygens_on_Hf": 0.75}}, "Si_O_Si_bridges": 46, "oxygens_on_one_Si": 4, "O_O_bonds": 0}, "structure_from_the_learned_potentials": {"cell_angstrom": [10.5, 10.5, 30.0], "elements": "O O O Si O O Si O O Si Si Si O O Si Si O Si O Si O Si Si Si O O Si O Si O O O Si Si O O Si O O Si O O Si O O O O O O O O O O Si O Si Si O O Si O O O O O O O O Si O O O O O O O Hf Hf Hf Hf Hf Hf O Hf O Hf O O O O Hf O Hf O O O Hf O O Hf O O O O O O Hf Hf O O O O Hf Hf O O O O O O O O O O Hf O O O O O Hf Hf Hf Hf O Hf O Hf O O O O O Hf O O Ta Ta Ta Mo O O O O O O O O Mo O O O O Ta O O Ta O O Ta O O O", "tags": "10010000100000111011110111110010001010000100001011110011000110000111010121122221211111121222112222112211111121212121211121222121221122221212122111111111111111111111111111111", "positions_angstrom": [[1.045, 0.251, 12.824], [1.394, 6.51, 7.468], [8.62, 4.161, 5.211], [0.444, 6.797, 11.083], [8.257, 10.079, 8.751], [5.277, 7.773, 5.683], [3.845, 8.242, 6.25], [9.301, 0.424, 6.649], [5.369, 8.153, 10.277], [4.896, 7.31, 8.961], [1.675, 0.043, 8.836], [8.517, 4.153, 8.339], [9.757, 8.275, 7.382], [2.667, 0.768, 7.799], [8.367, 10.22, 10.39], [7.015, 2.518, 11.115], [5.666, 2.417, 12.024], [6.628, 7.547, 6.536], [4.096, 6.064, 9.678], [1.823, 1.546, 13.41], [4.063, 2.09, 9.982], [6.492, 7.894, 11.44], [4.367, 3.67, 6.254], [4.467, 7.417, 13.546], [9.904, 10.129, 10.837], [6.989, 5.344, 15.053], [8.29, 5.292, 11.201], [0.871, 8.221, 11.797], [2.022, 5.938, 6.086], [6.277, 7.185, 8.103], [7.627, 9.0, 11.167], [3.202, 4.806, 6.119], [3.911, 0.792, 6.789], [8.727, 9.536, 7.3], [6.499, 2.772, 9.574], [3.847, 7.892, 7.854], [0.837, 9.844, 11.495], [3.892, 2.138, 5.831], [4.679, 3.568, 7.843], [0.535, 7.675, 8.189], [0.061, 2.708, 6.38], [7.892, 3.778, 11.713], [7.195, 4.681, 5.881], [7.486, 8.92, 6.469], [1.434, 8.998, 8.432], [0.747, 5.16, 5.369], [4.645, 1.803, 19.058], [3.81, 9.864, 6.008], [10.46, 7.14, 9.59], [7.807, 1.115, 11.013], [5.855, 8.014, 12.939], [3.115, 1.858, 12.496], [7.202, 4.192, 7.419], [10.064, 4.243, 6.03], [7.115, 6.384, 11.417], [3.354, 5.712, 11.095], [5.148, 2.332, 8.771], [7.341, 6.294, 5.82], [0.371, 0.977, 8.635], [4.13, 2.638, 11.519], [1.965, 10.4, 10.435], [2.702, 7.331, 5.496], [9.688, 4.899, 7.482], [8.979, 2.593, 8.455], [5.714, 4.137, 5.403], [1.735, 5.82, 11.004], [3.754, 4.213, 11.529], [8.413, 5.058, 9.627], [9.943, 1.676, 7.504], [3.746, 6.733, 12.278], [5.21, 1.019, 7.785], [2.18, 1.174, 14.972], [10.01, 0.885, 24.789], [1.934, 9.015, 16.173], [3.058, 7.198, 20.316], [1.261, 3.278, 22.773], [3.013, 4.696, 23.254], [1.261, 2.033, 24.361], [8.267, 7.278, 24.364], [5.288, 4.92, 16.046], [6.513, 4.697, 23.254], [8.536, 2.562, 20.762], [2.991, 9.74, 21.067], [8.404, 8.998, 20.355], [7.047, 1.442, 17.496], [9.818, 5.6, 19.502], [5.561, 7.269, 19.376], [8.272, 8.527, 22.782], [6.472, 2.071, 20.738], [1.262, 5.806, 22.974], [10.014, 9.942, 23.267], [1.264, 8.527, 22.781], [1.3, 3.128, 20.619], [4.658, 9.838, 19.169], [10.017, 8.574, 24.744], [3.012, 8.576, 24.737], [8.262, 2.031, 24.359], [3.01, 3.328, 24.729], [2.963, 1.846, 20.885], [4.725, 3.159, 20.658], [10.011, 3.327, 24.734], [4.762, 0.557, 22.97], [1.794, 5.651, 14.925], [10.041, 7.794, 16.227], [8.156, 6.817, 19.988], [9.213, 5.648, 17.541], [4.681, 8.491, 20.689], [6.679, 5.497, 19.488], [4.764, 5.81, 22.966], [3.77, 5.759, 17.326], [6.51, 3.327, 24.725], [10.114, 9.621, 21.218], [3.01, 9.944, 23.263], [2.642, 7.04, 16.226], [3.017, 6.133, 24.782], [8.285, 0.599, 20.003], [8.264, 0.554, 22.975], [5.954, 3.061, 15.694], [3.497, 3.442, 16.312], [3.002, 4.518, 21.025], [3.012, 0.887, 24.785], [6.237, 4.643, 21.202], [1.26, 0.555, 22.976], [4.76, 3.284, 22.771], [6.512, 9.945, 23.262], [6.459, 9.524, 21.107], [6.514, 6.134, 24.782], [0.648, 3.276, 16.249], [8.268, 3.278, 22.773], [8.265, 5.807, 22.97], [1.165, 8.561, 20.52], [6.419, 0.622, 19.225], [4.761, 2.033, 24.355], [4.765, 7.28, 24.361], [10.013, 6.132, 24.786], [10.014, 4.693, 23.259], [10.006, 8.593, 18.897], [1.264, 7.279, 24.365], [4.214, 8.26, 16.747], [6.515, 8.576, 24.734], [1.929, 2.13, 18.609], [4.763, 8.532, 22.778], [6.51, 0.887, 24.783], [6.12, 8.181, 17.503], [9.524, 5.335, 14.708], [6.527, 5.94, 17.388], [3.085, 0.582, 19.376], [8.307, 6.259, 16.029], [0.547, 4.338, 14.733], [6.395, 1.314, 15.787], [1.755, 6.935, 18.006], [4.451, 6.321, 14.788], [0.343, 6.83, 20.611], [7.705, 1.057, 14.77], [4.684, 4.61, 19.189], [1.298, 4.644, 19.116], [7.295, 9.279, 18.622], [5.69, 10.032, 16.511], [0.306, 9.015, 17.262], [3.634, 8.659, 14.208], [10.048, 4.32, 21.122], [4.796, 0.798, 14.763], [7.465, 7.925, 16.07], [3.853, 9.944, 15.716], [8.19, 4.069, 19.411], [10.373, 1.843, 20.617], [2.935, 5.677, 19.163], [9.711, 5.928, 11.757], [3.25, 0.59, 17.2], [2.258, 2.235, 16.7], [1.72, 9.78, 18.87], [10.192, 0.025, 16.839], [0.94, 2.954, 13.459]]}, "structure_after_r2SCAN": {"cell_angstrom": [10.5, 10.5, 30.0], "elements": "O O O Si O O Si O O Si Si Si O O Si Si O Si O Si O Si Si Si O O Si O Si O O O Si Si O O Si O O Si O O Si O O O O O O O O O O Si O Si Si O O Si O O O O O O O O Si O O O O O O O Hf Hf Hf Hf Hf Hf O Hf O Hf O O O O Hf O Hf O O O Hf O O Hf O O O O O O Hf Hf O O O O Hf Hf O O O O O O O O O O Hf O O O O O Hf Hf Hf Hf O Hf O Hf O O O O O Hf O O Ta Ta Ta Mo O O O O O O O O Mo O O O O Ta O O Ta O O Ta O O O", "tags": "10010000100000111011110111110010001010000100001011110011000110000111010121122221211111121222112222112211111121212121211121222121221122221212122111111111111111111111111111111", "positions_angstrom": [[1.058, 0.184, 12.811], [1.394, 6.51, 7.468], [8.62, 4.161, 5.211], [0.458, 6.764, 11.059], [8.257, 10.079, 8.751], [5.277, 7.773, 5.683], [3.845, 8.242, 6.25], [9.301, 0.424, 6.649], [5.369, 8.154, 10.268], [4.896, 7.31, 8.961], [1.675, 0.043, 8.836], [8.517, 4.153, 8.339], [9.757, 8.275, 7.382], [2.667, 0.768, 7.799], [8.388, 10.211, 10.384], [7.03, 2.504, 11.104], [5.679, 2.398, 12.004], [6.628, 7.547, 6.536], [4.121, 6.029, 9.633], [1.857, 1.486, 13.344], [4.064, 2.056, 9.957], [6.519, 7.888, 11.405], [4.367, 3.67, 6.254], [4.525, 7.345, 13.454], [9.927, 10.092, 10.81], [7.131, 5.27, 14.854], [8.297, 5.278, 11.195], [0.89, 8.178, 11.78], [2.022, 5.938, 6.086], [6.277, 7.185, 8.103], [7.652, 8.986, 11.14], [3.202, 4.806, 6.119], [3.911, 0.792, 6.789], [8.727, 9.536, 7.3], [6.501, 2.766, 9.568], [3.847, 7.892, 7.854], [0.851, 9.796, 11.477], [3.892, 2.138, 5.831], [4.679, 3.568, 7.843], [0.535, 7.675, 8.189], [0.061, 2.708, 6.38], [7.904, 3.764, 11.698], [7.195, 4.681, 5.881], [7.486, 8.92, 6.469], [1.434, 8.998, 8.432], [0.747, 5.16, 5.369], [4.851, 1.706, 18.848], [3.81, 9.864, 6.008], [10.459, 7.124, 9.576], [7.834, 1.109, 10.997], [5.887, 8.022, 12.895], [3.154, 1.768, 12.436], [7.202, 4.192, 7.419], [10.064, 4.243, 6.03], [7.121, 6.372, 11.386], [3.364, 5.658, 11.036], [5.148, 2.332, 8.771], [7.341, 6.294, 5.82], [0.371, 0.977, 8.635], [4.146, 2.594, 11.491], [1.977, 10.38, 10.427], [2.702, 7.331, 5.496], [9.688, 4.899, 7.482], [8.979, 2.593, 8.455], [5.714, 4.137, 5.403], [1.748, 5.787, 10.953], [3.744, 4.162, 11.489], [8.407, 5.056, 9.619], [9.943, 1.676, 7.504], [3.796, 6.685, 12.189], [5.21, 1.019, 7.785], [2.268, 1.139, 14.886], [10.25, 0.79, 24.574], [2.084, 8.94, 16.067], [3.303, 7.129, 20.076], [1.501, 3.184, 22.558], [3.254, 4.601, 23.04], [1.501, 1.938, 24.146], [8.507, 7.183, 24.149], [5.464, 4.824, 15.869], [6.753, 4.602, 23.039], [8.757, 2.482, 20.545], [3.237, 9.656, 20.864], [8.625, 8.929, 20.137], [7.247, 1.397, 17.209], [10.074, 5.522, 19.27], [5.82, 7.18, 19.2], [8.512, 8.432, 22.567], [6.703, 1.98, 20.489], [1.503, 5.711, 22.759], [10.254, 9.847, 23.052], [1.504, 8.433, 22.566], [1.516, 3.016, 20.422], [4.884, 9.731, 18.951], [10.257, 8.479, 24.529], [3.252, 8.481, 24.522], [8.502, 1.936, 24.144], [3.25, 3.234, 24.514], [3.202, 1.758, 20.71], [4.96, 3.064, 20.437], [10.251, 3.232, 24.52], [5.002, 0.463, 22.755], [1.943, 5.58, 14.763], [10.152, 7.776, 16.01], [8.407, 6.724, 19.779], [9.399, 5.597, 17.313], [4.929, 8.409, 20.484], [6.937, 5.407, 19.281], [5.004, 5.715, 22.751], [3.967, 5.704, 17.151], [6.75, 3.232, 24.51], [10.34, 9.509, 21.002], [3.25, 9.849, 23.048], [2.811, 6.957, 16.049], [3.257, 6.038, 24.568], [8.515, 0.528, 19.74], [8.504, 0.459, 22.76], [6.06, 2.959, 15.39], [3.631, 3.368, 16.201], [3.229, 4.435, 20.801], [3.252, 0.793, 24.57], [6.485, 4.544, 20.982], [1.5, 0.461, 22.761], [5.0, 3.189, 22.556], [6.752, 9.85, 23.048], [6.695, 9.444, 20.893], [6.754, 6.039, 24.567], [0.779, 3.242, 16.139], [8.508, 3.184, 22.558], [8.505, 5.712, 22.756], [1.401, 8.455, 20.326], [6.653, 0.55, 18.948], [5.001, 1.939, 24.14], [5.005, 7.185, 24.146], [10.253, 6.037, 24.572], [10.254, 4.599, 23.044], [10.214, 8.471, 18.707], [1.504, 7.184, 24.15], [4.391, 8.173, 16.589], [6.755, 8.481, 24.52], [2.082, 2.0, 18.491], [5.003, 8.437, 22.564], [6.75, 0.792, 24.568], [6.291, 8.108, 17.33], [9.652, 5.288, 14.517], [6.729, 5.86, 17.191], [3.302, 0.475, 19.206], [8.447, 6.214, 15.835], [0.669, 4.29, 14.611], [6.53, 1.225, 15.529], [1.906, 6.822, 17.811], [4.595, 6.217, 14.645], [0.622, 6.711, 20.395], [7.811, 0.941, 14.483], [4.92, 4.51, 18.969], [1.527, 4.519, 18.888], [7.512, 9.198, 18.398], [5.834, 9.997, 16.405], [0.452, 8.954, 17.072], [3.63, 8.512, 14.147], [10.272, 4.238, 20.894], [4.946, 0.612, 14.547], [7.574, 7.868, 15.841], [3.999, 9.855, 15.62], [8.44, 3.987, 19.174], [10.587, 1.743, 20.51], [3.146, 5.578, 18.972], [9.724, 5.906, 11.73], [3.415, 0.534, 17.043], [2.366, 2.186, 16.589], [1.912, 9.702, 18.698], [10.361, -0.011, 16.709], [0.986, 2.89, 13.342]]}, "run_times": ["melt and quench of 2 cells with the learned potential PET-MAD, 64 runs (173 atoms): 2,261 to 5,002 s each on 4 vCPUs (AMD EPYC, Intel Xeon).", "r²SCAN relaxation, 128 runs (173 atoms): 143 to 1,154 s each on 16 vCPUs (AMD EPYC, Intel Xeon).", "HSE06 single point, 4 runs (173 atoms): 465 to 1,065 s each on 16 vCPUs (AMD EPYC, Intel Xeon)."]}